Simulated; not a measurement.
{"formula": "AgIn5Se8", "space_group": "P-42m", "property": "point defect", "of": {"defect": "Ag vacancy"}, "method": {"name": "HSE06 supercell at one k-point, with the atoms held where r²SCAN+rVV10 left them after a search in PBEsol, and corrected for its size", "program": "VASP 6.6.1, with our DFT code for the band gap and the permittivities, and pydefect 0.10.1 for the correction", "known_error": "This sort of defect wasn't checked systematically, but donors' levels deeper than 0.1 eV were 0.3 eV from measured ones on average, and anion vacancies' 0.5 eV; it binds localised holes less deeply than our study in r²SCAN, by up to 2 eV in the widest gaps."}, "notes": ["Charges from +1 to −1 were calculated, in a supercell of 56 atoms whose images lie 11.6 Å apart. There, at one mean-value k-point, away from Γ, VASP relaxed eight defect structures with PBEsol, and then, with r²SCAN+rVV10, the best at each charge that the defect held. A relaxation stops, often at its first step in the second functional, once it is predicted to gain under 4 meV more in the first or 8 meV in the second, and that gain is counted. One that runs out of steps may have up to 50 meV left. The size correction (after Kumagai and Oba) uses a static permittivity of 10.4 to 11.5 by axis.", "The remaining notes are on the crystal's structure and ground state.", "A real form can lie above another if it is made at high pressure or temperature. DFT can also misrank two forms, as r²SCAN puts rutile above anatase, and hcp Co above bcc.", "r²SCAN+rVV10 puts Cu's and Ag's filled d levels too high, so such a compound's gap is typically 0.6 to 1.1 eV too narrow, and can close."], "caution": "Some of these results are doubtful; see the notes after them.", "values": {"stable_charges": null, "transition_levels": null}, "structure": {"cell": {"a": 5.799, "c": 11.761}, "sites": [["Ag", "1a", 0, 0, 0], ["In", "1b", 0.5, 0.5, 0.5], ["In", "4m", 0, 0.5, 0.2453], ["Se", "4n", 0.225, 0.225, 0.3883], ["Se", "4n", 0.2754, 0.2754, 0.8836]], "relaxed_in": "r²SCAN+rVV10", "starting_structure": "a measured one from the Crystallography Open Database"}, "ground_state": {"method": "r²SCAN+rVV10", "program": "our DFT code", "energy_above_hull_meV_per_atom": 6, "magnetic_order": "none"}, "notes_on_the_results": {"notes": ["VASP then ran HSE06 on four of the defect's structures and on the perfect cell, with the atoms held. Those are the states that were stable in r²SCAN or might become so, and the hybrid hasn't tested any other charge. The valence-band top is the perfect cell's highest level, moved by r²SCAN's step from its k-point to the true top, and the gap of 1.2 eV is HSE06's by our DFT code.", "Its levels in HSE06 aren't settled, since not every run finished soundly.", "Counting from the valence-band top, the study from r²SCAN+rVV10's energies, in the same gap, has (0/−1) at 0.51 eV. That study's energy at a charge of 0 isn't plain r²SCAN's, whose self-interaction tends to spread a carrier. The trapped hole's energy is taken from its orbital, as calculated in the same structure without that carrier.", "These further numbers aren't settled. By HSE06's own states, at 0 and −1, (0/−1) lies 0.44 eV above the valence-band top.", "The remaining notes are on the crystal's structure and ground state.", "The crystal lies 6 meV per atom above another structure of this formula, one built by analogy with a form of AgIn₅S₈, in space group F-43m."]}, "run_times": {"this_property": ["Our DFT code, r²SCAN single point, 2 runs (14 atoms): 17 s (32 k-points) and 29 s (100 k-points) on 4 vCPUs (AMD EPYC).", "Our DFT code, r²SCAN single point with band energies (14 atoms, 64 k-points, bands at 59 k-points): 21 s on 16 vCPUs (AMD EPYC).", "Our DFT code, r²SCAN single point with band energies (14 atoms, 64 k-points, bands at 14 k-points): 31 s on 4 vCPUs (AMD EPYC).", "Our DFT code, HSE06 single point with band energies (14 atoms, 75 k-points, bands at 2 k-points): 4.1 min on 16 vCPUs (AMD EPYC).", "Our DFT code, r²SCAN single point with band energies (14 atoms, 75 k-points, bands at 4 k-points): 15 s on 4 vCPUs (AMD EPYC).", "Our DFT code, r²SCAN DFPT Γ-point phonons, permittivity and Born charges with their ground state (14 atoms, 100 k-points, 405-point k-mesh for the density and further k-points of its own for the field's response): 4.1 min on 16 vCPUs (AMD EPYC).", "pydefect, finite-size charge corrections, 17 runs: 2 to 5 s each on 4 vCPUs (AMD EPYC), summing to 46 s.", "Its runs, timed or not, include those on the perfect crystal, and the semilocal search for the defect's structures."]}}